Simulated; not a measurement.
{"formula": "Bi6O7Cl3F", "space_group": "Pnma", "property": "Bader charges", "method": {"name": "r²SCAN, with Bader's analysis of the density", "program": "our DFT code", "known_error": "In our tests on over 100 crystals, our DFT code's and VASP's mean charges of an element differed by 0.01 e in the median, and by about 0.3 e at most, in perchlorates, where our DFT code's match a calculation with all the electrons."}, "notes": ["Sites are numbered by element in the order of the structure's list, and are given only where an element's atoms differ by 0.05 e or more.", "A Bader charge is not an oxidation state: in a salt it's usually smaller, and in an alloy it also counts how the atoms share the space.", "Our own script averages the atoms' charges, and gives any maximum of the density on a bond between two like atoms of a non-metal or metalloid to those atoms.", "The values leave out spin–orbit coupling.", "The remaining notes are on the crystal's structure and ground state.", "With spin–orbit coupling a gap in r²SCAN is usually too narrow, so it needn't be nearer the real one than the gap without."], "caution": "The crystal's structure or ground state is in some doubt; see the notes after the results.", "structure": {"cell": {"a": 20.446, "b": 3.83, "c": 15.466}, "sites": [["Bi", "4c", 0.0557, 0.25, 0.0621], ["Bi", "4c", 0.0788, 0.25, 0.7716], ["Bi", "4c", 0.0985, 0.25, 0.3429], ["Bi", "4c", 0.2581, 0.25, 0.9109], ["Bi", "4c", 0.2701, 0.25, 0.213], ["Bi", "4c", 0.4374, 0.25, 0.0618], ["O", "4c", 0.0308, 0.25, 0.6487], ["O", "4c", 0.0426, 0.25, 0.464], ["O", "4c", 0.2133, 0.25, 0.344], ["O", "4c", 0.2055, 0.25, 0.7822], ["O", "4c", 0.367, 0.25, 0.9026], ["O", "4c", 0.3775, 0.25, 0.2153], ["O", "4c", 0.5003, 0.25, 0.5605], ["Cl", "4c", 0.1945, 0.25, 0.5614], ["Cl", "4c", 0.357, 0.25, 0.6859], ["Cl", "4c", 0.3626, 0.25, 0.4414], ["F", "4c", 0.0033, 0.25, 0.1961]], "relaxed_in": "r²SCAN", "starting_structure": "a measured one from the Crystallography Open Database"}, "values": {"mean_charges_e": {"Bi": 1.95, "O": -1.24, "Cl": -0.75, "F": -0.8}, "charges_of_unlike_sites_e": {"Bi1": 1.96, "Bi2": 2.0, "Bi3": 1.94, "Bi4": 1.93, "Bi5": 1.92, "Bi6": 1.97}, "mean_basin_volumes_Å3": {"Bi": 19.0, "O": 12.9, "Cl": 28.0, "F": 13.9}}, "ground_state": {"method": "r²SCAN", "program": "our DFT code", "energy_above_hull_meV_per_atom": 0, "magnetic_order": "none"}, "notes_on_the_results": {"notes": ["The remaining notes are on the crystal's structure and ground state.", "The ground state's band edges weren't searched for again with spin–orbit coupling, so its gap with that may be too wide.", "Without spin–orbit coupling, a wide gap in r²SCAN of an oxide of Bi is typically within about 10% of the measured edge of absorption."]}, "run_times": {"this_property": ["Our DFT code, r²SCAN single point with Bader charges (68 atoms, 32 k-points): 1.9 min on 16 vCPUs (Intel Xeon)."]}}